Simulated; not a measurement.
{"formula": "NaMnBr2Cl", "space_group": "Cmcm", "property": "magnetic ground state among collinear orders", "method": {"name": "r²SCAN+U+rVV10 (U = 1.7 eV on Mn)", "program": "dft", "known_error": "On oxides and halides with a U in our tests, it told rightly whether a magnet has a net moment or is an antiferromagnet in 158 of 184, missed measured ordered moments by 0.3 μB on average, and gave an order to 10 of 11 that really have none. Its competing phases and elements may have used any of our builds. Put on one zero, their energies agreed within 0.13 meV per atom in nine of ten, but about one magnetic run in fifty ended in another state."}, "notes": ["The moments are spins alone, and a site's is that within a sphere whose radius is about 0.4 of its atom's shortest bond.", "In our tests on five chlorides and bromides, the gap in r²SCAN with a U was up to 1.5 eV too narrow."], "caution": "Some of these results are doubtful; see the notes after them.", "values": {"magnetic_order": "antiferromagnetic", "kind_of_order_is_decided_in_this_method": true, "net_moment_μB_per_formula_unit": 0.0, "site_moments_μB": {"Mn": [4.51, -4.51], "Br": [0.04, -0.04]}, "list_of_orders": [{"order": "the ground state's order (spins opposed in none of the Mn–Mn pairs at 3.89 Å, all at 4.78 Å and all at 6.74 Å)", "energy_meV_per_magnetic_atom": -9.3}, {"order": "spins opposed in none of the Mn–Mn pairs at 3.89 Å, all at 4.78 Å and none at 6.74 Å", "energy_meV_per_magnetic_atom": -8.9}, {"order": "spins opposed in all of the Mn–Mn pairs at 3.89 Å, all at 4.78 Å and half at 6.74 Å", "energy_meV_per_magnetic_atom": -7.4}, {"order": "spins opposed in none of the Mn–Mn pairs at 3.89 Å, half at 4.78 Å and all at 6.74 Å", "energy_meV_per_magnetic_atom": -5.1}, {"order": "parallel spins", "energy_meV_per_magnetic_atom": 0}]}, "structure": {"cell": {"a": 3.889, "b": 12.908, "c": 9.551}, "sites": [["Na", "4c", 0, 0.2712, 0.25], ["Mn", "4a", 0, 0, 0], ["Br", "8f", 0, 0.3632, 0.5593], ["Cl", "4c", 0, 0.9263, 0.25]], "relaxed_in": "r²SCAN+U+rVV10 (U = 1.7 eV on Mn)", "starting_structure": "a calculated one from the Alexandria database"}, "ground_state": {"method": "r²SCAN+U+rVV10", "program": "dft", "energy_above_hull_meV_per_atom": 20}, "notes_on_the_results": {"notes": ["By their coarse meshes of k-points, the list's energies can be several meV off.", "Spins are parallel out to 3.89 Å, and opposed in all of the Mn–Mn pairs at 4.78 Å and in all at 6.16 Å. The spins form alternating (011) layers, 3.8 Å apart.", "This is the lowest state found from nine collinear starts. The list's distances and energies, per Mn, are from rougher runs with fewer k-points, on the structure relaxed from parallel spins. With the full k-points, and relaxed only where that promised a gain, this state lies 9.1 meV per Mn below parallel spins. Relaxing this order promised next to no gain, so its structure is the one to which the parallel start relaxed. The list leaves out further states, from −4.5 up."]}}